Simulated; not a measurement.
{"formula": "TaNbSi2Sb2", "space_group": "P4mm", "property": "Mössbauer parameters", "of": {"nucleus": "121Sb"}, "method": {"name": "r²SCAN", "program": "dft", "known_error": "In our tests its isomer shifts missed 16 measured ones by 0.5 mm/s on average, and its quadrupole couplings missed 83 measured ones of various elements, three of them Sb's, by 10% in the median."}, "notes": ["The parameters are for atoms at rest. Velocities are for the γ ray of 37.13 keV. The coupling is eQVzz, for the ground level's tabulated quadrupole moment Q of −543 mb (Stone, IAEA, INDC(NDS)-0833, 2021). A site's number counts its element's sites in the structure's order.", "The isomer shift is against InSb, from the density at the nucleus by a straight line that is fitted to the measured shifts of 16 sites. In our tests that line put InSb itself at +0.47 mm/s, and not at zero. How well it ranks similar crystals hasn't been tested.", "Spin–orbit coupling is left out, which can move the gradients at and beside Ta and Sb. In our tests it moved some heavy elements' by next to nothing, and Bi's in Bi₂Se₃ by over half."], "structure": {"cell": {"a": 3.656, "c": 8.186}, "sites": [["Ta", "1a", 0, 0, 0], ["Nb", "1b", 0.5, 0.5, 0.4776], ["Si", "2c", 0.5, 0, 0.2377], ["Sb", "1a", 0, 0, 0.6217], ["Sb", "1b", 0.5, 0.5, 0.8553]], "relaxed_in": "r²SCAN", "starting_structure": "a calculated one from the Open Quantum Materials Database"}, "values": {"sites": {"Sb1": {"isomer_shift_mm_per_s": 0.69, "quadrupole_coupling_mm_per_s": -4.05, "Vzz_1e21_V_per_m2": 9.24, "asymmetry": 0, "Vzz_axis": "along c (towards a neighbouring Ta)"}, "Sb2": {"isomer_shift_mm_per_s": 0.89, "quadrupole_coupling_mm_per_s": -4.25, "Vzz_1e21_V_per_m2": 9.7, "asymmetry": 0, "Vzz_axis": "along c (towards a neighbouring Nb)"}}, "mean_isomer_shift_mm_per_s": 0.79}, "ground_state": {"method": "r²SCAN", "program": "dft", "energy_above_hull_meV_per_atom": 33, "magnetic_order": "none"}, "notes_on_the_results": {"notes": ["By Löwdin's projections, Sb1's valence shell holds 1.53 s and 3.32 p electrons, of which the p orbital along the axis of Vzz holds 1.08 electrons, and the two across it 1.12 each on average; Sb2's valence shell holds 1.55 s and 3.36 p electrons, of which the p orbital along the axis of Vzz holds 1.09 electrons, and the two across it 1.14 each on average. These counts move charge from anions to cations, so they compare only between sites with like neighbours, and to about 0.03 electron. In our tests an imbalance of under 0.2 electron followed the gradient poorly. In a few test crystals an s electron was worth about −19 mm/s of shift, and a p electron +1."]}, "run_times": {"this_property": ["r²SCAN single point with electric field gradients (6 atoms, 3,388 k-points): 7 s on 16 vCPUs (AMD EPYC).", "r²SCAN single point with electric field gradients (6 atoms, 1,690 k-points): 39 s on 4 vCPUs (Intel Xeon).", "r²SCAN single point (6 atoms, 768 k-points): 36 s on 4 vCPUs (Intel Xeon).", "Together these used 6.9 vCPU-minutes."]}}